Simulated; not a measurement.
{"formula": "Sr6CaZr(BO3)6", "space_group": "R-3", "property": "point defect", "of": {"defect": "O vacancy", "site": ["O", "18f", 0.006, 0.264, 0.1906]}, "method": {"name": "HSE06 supercell at one k-point, with the atoms held where r²SCAN left them after a search in PBEsol, and corrected for its size", "program": "VASP 6.6.1, with our DFT code for the band gap and the permittivities, and pydefect 0.10.1 for the correction", "known_error": "Seven anion vacancies' levels were 0.5 eV from measured ones on average."}, "notes": ["Charges from +2 to −2 were calculated, in a supercell of 128 atoms whose images lie 12.3 Å apart. There, at one mean-value k-point, away from Γ, VASP relaxed twelve defect structures with PBEsol, and then, with r²SCAN, the best at each charge that the defect held. A relaxation stops, often at its first step in the second functional, once it is predicted to gain under 4 meV more in the first or 8 meV in the second, and that gain is counted. One that runs out of steps may have up to 50 meV left. The size correction (after Kumagai and Oba) uses a static permittivity of 11.7 to 12.0 by axis. Of three sites it is on the one that is lowest at a charge of +2, by 0.57 and 1.17 eV in PBEsol. Its other charges were started only there, and on another site its levels may differ.", "The remaining notes are on the crystal's structure and ground state.", "The gap in r²SCAN is typically 20 to 30% too narrow, by our tests."], "caution": "Some of these results are doubtful; see the notes after them.", "structure": {"cell": {"a": 12.298, "c": 9.349}, "sites": [["Sr", "18f", 0.0365, 0.4664, 0.3133], ["Ca", "3a", 0, 0, 0], ["Zr", "3b", 0, 0, 0.5], ["B", "18f", 0.0598, 0.1968, 0.2371], ["O", "18f", 0.006, 0.264, 0.1906], ["O", "18f", 0.0353, 0.8673, 0.1531], ["O", "18f", 0.0449, 0.1601, 0.3819]], "relaxed_in": "r²SCAN", "starting_structure": "a calculated one from the Materials Cloud three-dimensional crystals database, as copied in the data set Massive Atomic Diversity"}, "values": {"host_band_gap_eV": 6.08, "stable_charges": [2, 0, -1], "transition_levels": [{"charges": "+2/0", "above_valence_band_eV": 3.97, "below_conduction_band_eV": 2.11}, {"charges": "0/-1", "above_valence_band_eV": 5.52, "below_conduction_band_eV": 0.56}]}, "ground_state": {"method": "r²SCAN", "program": "our DFT code", "energy_above_hull_meV_per_atom": 0, "magnetic_order": "none"}, "notes_on_the_results": {"notes": ["VASP then ran HSE06 on five of the defect's structures and on the perfect cell, with the atoms held. Those are the states that were stable in r²SCAN or might become so, and the hybrid hasn't tested any other charge. The valence-band top is the perfect cell's highest level, moved by r²SCAN's step from its k-point to the true top, and the gap of 6.1 eV is HSE06's by our DFT code.", "As the Fermi level rises through the gap, the defect's charge goes from +2 to 0, then −1. (+2/0) lies 3.97 eV above the valence-band top and 2.11 eV below the conduction-band bottom. It takes more than one electron at once (negative U), and there the charge +1 lies 0.43 eV higher. (0/−1) lies 5.52 eV above the valence-band top and 0.56 eV below the conduction-band bottom.", "Counting from the valence-band top, the study from r²SCAN's energies, in the same gap, has (+2/0) at 3.85 eV; (0/−1) at 5.52 eV.", "At a charge of +2, its nearest B (at first 1.36 Å away) moves about 0.6 Å outwards. At a charge of 0, its nearest B (at first 1.36 Å away) moves about 0.15 Å inwards. At a charge of −1, with one unpaired electron and 86% of the atoms' spin on one Zr, its nearest B (at first 1.36 Å away) moves about 0.2 Å inwards.", "In the study in r²SCAN, the last electron at a charge of −1 is bound hardly more deeply, if at all, than one that traps itself in the perfect crystal, which gains 1.22 eV with its self-interaction avoided. So it may belong or pass to the host, and that charge may not be stable. HSE06 often makes so wide a gap too narrow, by a few tenths of an eV or, in the widest, by over 2 eV, so levels may lie further from one edge or both than is given, and one just inside the true gap may be missed."]}, "run_times": {"this_property": ["Our DFT code, r²SCAN single point (32 atoms, 3×3×3 k-mesh): 9 s on 4 vCPUs (Intel Xeon 6975P-C).", "Our DFT code, HSE06 single point with band energies (32 atoms, 3×3×3 k-mesh, bands at 1 k-point): 1.8 min on 16 vCPUs (AMD EPYC).", "Our DFT code, r²SCAN single point with band energies (32 atoms, 54 k-points, bands at 4 k-points): 10 s on 16 vCPUs (AMD EPYC).", "Our DFT code, r²SCAN DFPT Γ-point phonons, permittivity and Born charges with their ground state (32 atoms, 3×3×3 k-mesh, further k-points of its own for the field's response): 59 s on 16 vCPUs (AMD EPYC).", "pydefect, finite-size charge corrections, 18 runs: 2 to 5 s each on 4 vCPUs, summing to 45 s.", "Its runs, timed or not, include those on the perfect crystal, and the semilocal search for the defect's structures."]}}